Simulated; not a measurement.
{"material": "amorphous SiO₂/largely crystalline HfO₂ with an oxide layer of 75% Sn and 25% Ca", "family": "dipole layers between amorphous silica and largely crystalline hafnia", "design": {"dopant": "Ca", "codopant": "Sn", "share": 75}, "added_cations_1e14_per_cm2": {"Ca": 1.81, "Sn": 5.44}, "method": "Learned potentials made this structure. NEP89 quenched the two films, and PET-MAD relaxed them, and then, with every mass set to 25 u, melted the middle of the stack at 5000 K, held it at 3200 K for 4.5 ps, cooled it to 1400 K in 9 ps and then to 100 K, and relaxed it. r²SCAN at 500 eV (PAW, Γ point, dipole correction) then relaxed it for up to 12 steps, towards 0.12 eV/Å. Atoms tagged 0 stayed where the potentials put them, and those tagged 2 moved as one body. The undoped stacks' and crystalline oxides' values were calculated beforehand in the DFT code, with the same PAW files. A threshold shift is the vacuum step of a blank, which is the same stack with a layer of HfO₂, less this stack's.", "check_against_measurements": "This method missed its check: for six elements, differences between mean shifts were 0.32 V off, where 0.25 was allowed and predicting no change gives 0.44. That supports a large change's direction, and not its size. The other quantities are unchecked. No measured shift was compared for Ca. No measured shift was compared for Sn.", "limits": "There is no silicon channel, gate metal or fixed charge, and the layer was put at the interface by hand. The potentials have no explicit long-range electrostatics. PET-MAD's energies favour large dipoles more than r²SCAN's do, so it probably exaggerates differences between layers. The slab's free faces can set its gap. The melt's height is fixed by an assumed volume for each oxide, which the added thickness mostly repeats.", "note": "This is one small glass. Its step scatters from glass to glass by 0.6 to 1.2 V, depending on the layer, so only the mean of many is a prediction. A state's shares are as the DFT code divides it among the atoms, and another division would give other shares.", "zero_of_the_shifts": "The blank only adds HfO₂ to HfO₂, which should shift nothing, yet its vacuum step lies 0.26 ± 0.05 V from that of the stack with no layer, for an unknown cause. So the zero of these shifts is unsure by about that much, and those from the blank were mostly more negative than the measured ones. This layer's mean shift is negative from the blank and positive from the stack with no layer, so the calculation doesn't show which way it moves a threshold.", "threshold_shift_of_all_cells_V": {"mean": -0.205, "standard_error": 0.081, "cells": 120, "mean_from_the_stack_with_no_layer": 0.043}, "r2SCAN": {"vacuum_step_hafnia_less_silica_eV": -1.429, "slab_gap_eV": 1.69, "highest_filled_state_shares": {"O": 0.94, "Si": 0.06, "Hf": 0.0, "Ca": 0.0, "Sn": 0.0}, "lowest_empty_state_shares": {"O": 0.57, "Si": 0.02, "Hf": 0.04, "Ca": 0.01, "Sn": 0.36}, "threshold_shift_V": -0.156, "largest_force_left_eV_per_angstrom": 0.101, "dopants": {"Ca": {"effective_coordination_number": 5.65, "oxygen_bond_angstrom": 2.374, "share_of_its_oxygens_on_Si": 0.42, "share_of_its_oxygens_on_Hf": 0.67}, "Sn": {"effective_coordination_number": 4.51, "oxygen_bond_angstrom": 1.987, "share_of_its_oxygens_on_Si": 0.32, "share_of_its_oxygens_on_Hf": 0.68}}, "Si_O_Si_bridges": 42, "oxygens_on_one_Si": 12, "O_O_bonds": 0}, "structure_from_the_learned_potentials": {"cell_angstrom": [10.5, 10.5, 29.0], "elements": "O O Si O O O O Si O O O Si O O O Si O Si Si O O O O O O O Si O Si Si O O O Si O O Si O Si O Si O O O O Si O O Si O Si O O O O Si O O Si O O Si Si O O Si Si O Si Si O O O Hf O Hf O Hf Hf Hf Hf Hf O O O O O Hf O O O O O O O Hf O Hf O Hf O Hf O O Hf O Hf O Hf O O O Hf O O O O Hf O O O O O Hf O Hf Hf O O O Hf O Hf O O O O Hf O Hf O O O O Ca O Sn O O Sn Sn Ca O O O Sn O Sn O O O O O O O Sn", "tags": "0111011001111001111101001101100101010000011001100000110001111011000011011112221212222212111212112221222111221211112221221212112112111111222221211111111111111111111111", "positions_angstrom": [[8.967, 6.445, 8.175], [1.09, 8.424, 11.464], [1.317, 3.337, 11.784], [5.295, 6.662, 9.789], [9.405, 0.626, 8.061], [9.117, 6.471, 12.356], [9.125, 4.848, 10.265], [9.169, 3.607, 6.306], [5.308, 5.463, 5.347], [3.728, 3.566, 16.444], [8.581, 8.828, 12.702], [7.948, 7.544, 11.923], [4.145, 7.966, 11.787], [7.286, 8.563, 7.939], [1.901, 3.538, 7.588], [1.788, 9.763, 10.806], [8.312, 0.011, 10.373], [2.035, 4.351, 8.97], [9.628, 10.327, 9.444], [2.679, 9.378, 9.531], [4.008, 9.13, 7.428], [3.282, 5.279, 9.419], [6.119, 5.39, 7.78], [0.86, 5.498, 8.848], [5.735, 10.144, 11.405], [7.557, 1.162, 12.543], [3.455, 10.267, 8.423], [8.579, 3.945, 12.75], [4.417, 9.594, 12.244], [6.698, 5.622, 6.228], [3.082, 10.198, 5.266], [0.499, 0.166, 10.314], [2.336, 0.606, 7.599], [8.165, 1.472, 16.256], [7.866, 4.524, 5.881], [0.391, 2.151, 12.353], [9.377, 0.523, 6.434], [7.292, 7.122, 5.872], [1.704, 3.716, 5.985], [3.676, 7.601, 5.132], [1.979, 0.696, 6.004], [2.956, 10.298, 11.846], [6.484, 6.989, 12.304], [3.804, 6.419, 7.312], [4.608, 0.813, 8.946], [4.253, 3.709, 12.206], [6.551, 1.896, 10.129], [8.884, 2.026, 5.982], [8.414, 7.812, 8.849], [9.402, 3.874, 7.891], [4.685, 5.792, 8.503], [0.396, 0.261, 5.857], [1.626, 3.314, 10.194], [2.652, 3.669, 12.66], [2.661, 4.949, 5.422], [9.754, 5.168, 8.796], [0.123, 4.007, 5.624], [1.146, 7.021, 13.84], [6.999, 0.68, 11.092], [4.41, 5.374, 11.938], [7.858, 7.61, 10.335], [7.172, 8.71, 6.305], [9.4, 4.958, 11.84], [4.304, 2.726, 10.952], [8.358, 9.813, 5.936], [4.127, 9.036, 5.811], [3.829, 6.07, 5.729], [2.122, 2.226, 5.428], [5.164, 6.728, 11.388], [5.061, 2.31, 9.529], [5.762, 9.239, 5.639], [9.725, 8.761, 9.023], [8.991, 4.359, 18.294], [5.326, 10.024, 15.715], [9.22, 1.551, 15.021], [3.807, 9.418, 22.333], [0.306, 5.536, 23.813], [2.054, 1.581, 23.436], [3.755, 8.508, 18.556], [7.302, 4.174, 22.343], [5.601, 5.895, 19.695], [2.055, 6.833, 23.441], [9.045, 5.584, 21.862], [7.307, 7.981, 23.868], [9.043, 0.333, 21.85], [0.305, 7.979, 23.864], [5.169, 7.062, 17.951], [0.305, 4.17, 22.338], [7.223, 9.722, 20.15], [5.285, 9.844, 17.989], [0.462, 3.68, 16.276], [5.558, 8.303, 22.052], [5.851, 5.174, 15.286], [2.054, 5.583, 21.858], [0.097, 6.91, 19.634], [1.819, 8.144, 15.466], [7.302, 2.728, 23.866], [7.304, 9.419, 22.333], [9.051, 3.057, 22.05], [8.986, 5.688, 19.801], [9.054, 8.303, 22.049], [0.304, 9.418, 22.335], [7.299, 0.286, 23.808], [7.388, 1.717, 19.848], [7.218, 3.194, 18.488], [0.368, 9.686, 20.242], [9.05, 1.583, 23.436], [5.553, 3.057, 22.052], [1.999, 0.678, 19.74], [5.556, 5.585, 21.86], [3.83, 9.703, 20.2], [7.427, 6.849, 19.394], [0.274, 3.211, 18.373], [3.805, 1.687, 20.038], [3.806, 0.284, 23.806], [2.056, 3.054, 22.047], [0.305, 2.727, 23.859], [8.984, 0.389, 19.698], [5.552, 0.334, 21.848], [3.805, 7.978, 23.864], [8.926, 1.762, 17.715], [2.055, 8.304, 22.049], [9.226, 9.514, 18.255], [5.556, 6.832, 23.446], [3.006, 6.262, 15.496], [3.849, 3.142, 18.596], [5.553, 1.579, 23.436], [2.049, 9.825, 18.226], [3.751, 4.466, 20.171], [0.297, 0.286, 23.806], [5.57, 0.533, 19.696], [3.689, 8.642, 16.242], [2.085, 5.918, 19.772], [7.26, 4.418, 20.244], [5.507, 2.006, 18.238], [0.112, 1.676, 19.737], [7.302, 5.537, 23.824], [9.054, 6.834, 23.445], [3.802, 2.726, 23.866], [3.805, 4.17, 22.34], [2.052, 0.331, 21.853], [4.898, 1.369, 15.426], [3.805, 5.536, 23.815], [3.865, 7.009, 20.06], [7.266, 8.561, 17.833], [7.212, 2.854, 16.265], [9.1, 2.118, 13.195], [0.981, 9.621, 14.362], [4.69, 9.604, 13.804], [5.402, 3.244, 15.326], [5.015, 6.767, 15.977], [2.225, 6.427, 11.911], [2.038, 4.642, 18.197], [5.594, 4.472, 18.288], [7.284, 0.129, 16.224], [0.446, 8.529, 18.461], [0.515, 4.775, 12.022], [2.108, 4.64, 16.174], [6.348, 8.172, 15.698], [2.064, 2.139, 18.269], [0.278, 7.88, 16.56], [4.826, 3.498, 8.538], [5.238, 3.266, 13.351], [0.372, 4.401, 20.152], [2.158, 7.287, 18.242], [10.474, 8.484, 13.153]]}, "structure_after_r2SCAN": {"cell_angstrom": [10.5, 10.5, 29.0], "elements": "O O Si O O O O Si O O O Si O O O Si O Si Si O O O O O O O Si O Si Si O O O Si O O Si O Si O Si O O O O Si O O Si O Si O O O O Si O O Si O O Si Si O O Si Si O Si Si O O O Hf O Hf O Hf Hf Hf Hf Hf O O O O O Hf O O O O O O O Hf O Hf O Hf O Hf O O Hf O Hf O Hf O O O Hf O O O O Hf O O O O O Hf O Hf Hf O O O Hf O Hf O O O O Hf O Hf O O O O Ca O Sn O O Sn Sn Ca O O O Sn O Sn O O O O O O O Sn", "tags": "0111011001111001111101001101100101010000011001100000110001111011000011011112221212222212111212112221222111221211112221221212112112111111222221211111111111111111111111", "positions_angstrom": [[8.967, 6.445, 8.175], [1.083, 8.464, 11.462], [1.32, 3.372, 11.785], [5.281, 6.685, 9.778], [9.405, 0.626, 8.061], [9.137, 6.532, 12.308], [9.142, 4.852, 10.271], [9.169, 3.607, 6.306], [5.308, 5.463, 5.347], [3.558, 3.702, 16.348], [8.515, 8.86, 12.694], [7.918, 7.564, 11.908], [4.147, 8.012, 11.776], [7.286, 8.563, 7.939], [1.901, 3.538, 7.588], [1.781, 9.791, 10.787], [8.312, 0.021, 10.36], [2.038, 4.357, 8.966], [9.629, 10.329, 9.439], [2.665, 9.374, 9.516], [4.008, 9.13, 7.428], [3.295, 5.269, 9.409], [6.119, 5.39, 7.78], [0.86, 5.498, 8.848], [5.744, 10.172, 11.366], [7.554, 1.22, 12.498], [3.455, 10.267, 8.423], [8.587, 4.024, 12.77], [4.412, 9.651, 12.194], [6.698, 5.622, 6.228], [3.082, 10.198, 5.266], [0.494, 0.194, 10.3], [2.336, 0.606, 7.599], [8.027, 1.642, 16.213], [7.866, 4.524, 5.881], [0.377, 2.202, 12.362], [9.377, 0.523, 6.434], [7.292, 7.122, 5.872], [1.704, 3.716, 5.985], [3.676, 7.601, 5.132], [1.979, 0.696, 6.004], [2.956, 10.353, 11.796], [6.47, 6.98, 12.293], [3.804, 6.419, 7.312], [4.608, 0.813, 8.946], [4.256, 3.748, 12.171], [6.557, 1.914, 10.08], [8.884, 2.026, 5.982], [8.414, 7.812, 8.849], [9.402, 3.874, 7.891], [4.685, 5.792, 8.503], [0.396, 0.261, 5.857], [1.623, 3.333, 10.198], [2.664, 3.69, 12.651], [2.661, 4.949, 5.422], [9.754, 5.168, 8.796], [0.123, 4.007, 5.624], [1.066, 7.105, 13.856], [7.002, 0.708, 11.053], [4.371, 5.418, 11.92], [7.828, 7.626, 10.323], [7.172, 8.71, 6.305], [9.423, 5.006, 11.84], [4.32, 2.753, 10.93], [8.358, 9.813, 5.936], [4.127, 9.036, 5.811], [3.829, 6.07, 5.729], [2.122, 2.226, 5.428], [5.146, 6.76, 11.373], [5.058, 2.32, 9.498], [5.762, 9.239, 5.639], [9.726, 8.758, 9.039], [8.806, 4.543, 18.219], [5.212, 10.177, 15.666], [9.133, 1.69, 15.024], [3.616, 9.612, 22.255], [0.114, 5.731, 23.734], [1.863, 1.776, 23.358], [3.581, 8.701, 18.486], [7.111, 4.368, 22.265], [5.405, 6.068, 19.628], [1.864, 7.028, 23.363], [8.854, 5.778, 21.783], [7.116, 8.176, 23.789], [8.851, 0.528, 21.771], [0.113, 8.174, 23.785], [4.984, 7.23, 17.899], [0.113, 4.365, 22.26], [7.044, 9.916, 20.064], [5.127, 10.025, 17.932], [0.293, 3.868, 16.206], [5.366, 8.498, 21.974], [5.659, 5.322, 15.203], [1.862, 5.777, 21.779], [-0.104, 7.099, 19.532], [1.688, 8.302, 15.465], [7.111, 2.923, 23.787], [7.113, 9.614, 22.255], [8.86, 3.252, 21.971], [8.8, 5.873, 19.726], [8.862, 8.498, 21.971], [0.112, 9.613, 22.256], [7.108, 0.481, 23.729], [7.207, 1.915, 19.781], [7.038, 3.384, 18.422], [0.187, 9.875, 20.156], [8.859, 1.777, 23.357], [5.362, 3.251, 21.973], [1.819, 0.867, 19.661], [5.365, 5.78, 21.781], [3.636, 9.903, 20.119], [7.236, 7.022, 19.337], [0.094, 3.4, 18.306], [3.623, 1.886, 19.959], [3.615, 0.478, 23.728], [1.865, 3.248, 21.968], [0.114, 2.921, 23.78], [8.806, 0.593, 19.63], [5.36, 0.528, 21.769], [3.614, 8.173, 23.785], [8.758, 1.946, 17.673], [1.864, 8.498, 21.971], [9.056, 9.731, 18.178], [5.365, 7.027, 23.367], [2.886, 6.429, 15.49], [3.665, 3.324, 18.517], [5.361, 1.774, 23.358], [1.867, 10.021, 18.132], [3.571, 4.662, 20.086], [0.105, 0.481, 23.728], [5.392, 0.73, 19.623], [3.561, 8.817, 16.186], [1.903, 6.108, 19.69], [7.068, 4.601, 20.162], [5.331, 2.192, 18.159], [-0.064, 1.875, 19.677], [7.11, 5.731, 23.745], [8.862, 7.028, 23.367], [3.61, 2.92, 23.787], [3.614, 4.365, 22.262], [1.86, 0.526, 21.775], [4.733, 1.506, 15.368], [3.613, 5.73, 23.737], [3.673, 7.206, 19.994], [7.11, 8.736, 17.818], [7.075, 3.019, 16.189], [9.074, 2.184, 13.179], [0.904, 9.738, 14.275], [4.666, 9.702, 13.751], [5.263, 3.378, 15.283], [4.899, 6.926, 15.931], [2.206, 6.483, 11.95], [1.892, 4.84, 18.104], [5.414, 4.659, 18.196], [7.145, 0.305, 16.179], [0.254, 8.726, 18.377], [0.537, 4.823, 12.037], [1.951, 4.797, 16.085], [6.246, 8.313, 15.686], [1.879, 2.328, 18.2], [0.085, 8.076, 16.482], [4.811, 3.497, 8.501], [5.273, 3.344, 13.305], [0.197, 4.599, 20.062], [1.967, 7.494, 18.171], [10.413, 8.543, 13.112]]}, "run_times": ["melt and quench of 2 cells with the learned potential PET-MAD, 64 runs (166 atoms): 2,030 to 5,473 s each on 4 vCPUs (AMD EPYC, Intel Xeon).", "r²SCAN relaxation, 126 runs (166 atoms): 122 to 878 s each on 16 vCPUs (AMD EPYC, Intel Xeon).", "HSE06 single point, 4 runs (166 atoms): 543 to 712 s each on 16 vCPUs (AMD EPYC, Intel Xeon)."]}